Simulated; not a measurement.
{"material": "Fm-3m PaAs(100) on P2₁3 PtAl(110)", "family": "joints between two conductors", "design": {"substrate": "PtAl", "film": "PaAs", "fit": 1}, "method": "One abrupt interface between two stoichiometric slabs in vacuum, at 0 K, with the film strained to the substrate. Indices are on the axes of each space group's standard setting. Each crystal was relaxed beforehand in r²SCAN+rVV10 in VASP. The learned potential PET-MAD ranked its faces and endings, and with D3 chose the arrangement, and but for magnetic metals and some other magnets set the film's thinning and inner displacements and each slab's far face, which DFT holds as they are. r²SCAN+rVV10 in our DFT code (PAW, 480 eV, dipole correction) relaxed up to 6 Å on each side of the interface, and the same atoms of each slab alone, for up to three pairs of endings. The values are those of the pair with the highest work of separation less the cost of its two cuts, which is the potential's less what the bare slabs gain in DFT.", "check_against_measurements": {"summary": "The works were compared with published values for 30 pairs. The 6 pairs of solid elements, whose values rest on estimated surface energies, were 0.27 J/m² off (root mean square), but the 24 of a metal on a carbide, nitride or boride, mostly measured as liquid drops and then raised by 28% (the median by which the solid metals' calculated surface energies exceed their liquids' measured surface tensions), were 1.3 J/m² too high on average, and their differences hardly beat predicting none (1.15 against 1.26 J/m²). The work functions of 41 faces, nearly all of elements, were 0.31 eV off, and 0.11 eV too low on average. Works between other compounds, and the distance, are unchecked. About a fifth of the library was added after this comparison: most of its magnets, ordered alloys and semimetals, every crystal of over 24 atoms, and those with Pr, Nd or a noble gas.", "properties": {"work of separation": {"bar": "missed, with an error in a change of 1.18 J/m², against a bar of 0.45 and 1.44 for predicting no change", "least_change_taken_as_resolved": "1.45 J/m²"}, "contact potential": {"bar": "missed, with an error in a change of 0.41 eV, against a bar of 0.30 and 0.82 for predicting no change", "least_change_taken_as_resolved": "0.45 eV"}}}, "warnings": ["Nothing tests how far the two crystals would react in time, or whether this interface could be grown. Other faces, endings or oxygen contents can give very different values."], "substrate": {"formula": "PtAl", "space_group": "P2_13", "lattice_lengths_A": [4.869, 4.869, 4.869], "face": "(110)", "cells_in_the_ending": 1, "outer_planes_before_relaxing": "PtAl, Pt at 0.7 Å, Pt at 1.1 Å, PtAl at 1.7 Å", "on_the_relaxed_bare_face": "each element's outermost atom lies at a depth of 0.0 Å for Al and 0.2 Å for Pt", "bare_work_function_eV": 4.84}, "film": {"formula": "PaAs", "space_group": "Fm-3m", "lattice_lengths_A": [5.767, 5.767, 5.767], "face": "(100)", "cells_in_the_ending": 1, "outer_planes_before_relaxing": "PaAs, PaAs at 2.9 Å", "on_the_relaxed_bare_face": "each element's outermost atom lies at a depth of 0.0 Å for As and 0.4 Å for Pa", "note": "The lattice lengths are the unstrained crystal's, and the bare levels the strained film's.", "bare_work_function_eV": 3.29}, "fit": "6 cells of PaAs(100) on 3 of PtAl(110), with [011] along [1-11], in 100.6 Å² and 144 atoms; the film is strained by +3.4% and −2.5% in the plane and +0.1% along its normal", "values": {"work_of_separation_J_per_m2": 2.71, "shortest_distance_across_A": 2.4, "contact_potential_eV": -1.55}, "standard_errors": {}, "definitions": {"work_of_separation_J_per_m2": "The energy to part the interface into two relaxed slabs, with the film still strained.", "shortest_distance_across_A": "The shortest distance between an atom of the substrate and one of the film.", "contact_potential_eV": "The film's work function less the substrate's, on the bare faces that join."}, "search": ["the learned potential PET-MAD, with D3's dispersion, relaxed 30 placings of 3 pairs of endings, and has a work of separation of 2.88 J/m² for this one", "PtAl ends, before relaxing and in one cell of its face, in PtAl, Pt at 0.7 Å, Pt at 1.1 Å, PtAl at 1.7 Å", "PaAs ends, before relaxing and in one cell of its face, in PaAs, PaAs at 2.9 Å"], "other_endings": ["in the same DFT with PtAl ending in Pt, PtAl at 0.7 Å, Al at 1.3 Å, Al at 1.7 Å, which ranks 0.14 J/m² behind: contact potential −1.63 eV and work of separation 2.46 J/m², with a bare work function of 4.91 eV for PtAl and As–Pt nearest across (its joined cell's furthest atom, of Al, moved 0.34 Å)", "in the same DFT with PtAl ending in Al, PtAl at 0.6 Å, Pt at 1.3 Å, Pt at 1.7 Å, which ranks 0.40 J/m² behind: contact potential −1.44 eV and work of separation 2.09 J/m², with a bare work function of 4.73 eV for PtAl and As–Al nearest across (its joined cell's furthest atom, of Al, moved 0.80 Å)"], "bonding": "shortest distance across 2.40 Å (As–Pt, the film's atom first); contacts within 1.17 times their covalent radii and 0.7 Å of both atoms' shortest: As–Pt 4.0 per nm² at 2.40–2.85 Å, As–Al 3.0 per nm² at 2.45–2.75 Å, Pa–Pt 11.9 per nm² at 2.81–3.45 Å, Pa–Al 4.0 per nm² at 3.01–3.29 Å", "structure": {"cell_A": [[4.869, 6.886, 0.0], [-9.738, 6.886, 0.0], [0.0, 0.0, 38.4]], "symbols": "Al Al Pt Al Pt Pt Pt Al Al Al Pt Al Pt Pt Pt Al Al Al Pt Al Pt Pt Pt Al Al Al Pt Al Pt Pt Pt Al Al Al Pt Al Pt Pt Pt Al Al Al Pt Al Pt Pt Pt Al Al Al Pt Al Pt Pt Pt Al Al Al Pt Al Pt Pt Pt Al Al Al Pt Al Pt Pt Pt Al Al Al Pt Al Pt Pt Pt Al Al Al Pt Al Pt Pt Pt Al Al Al Pt Al Pt Pt Pt Al Pa As Pa As Pa As Pa As Pa As Pa As Pa As Pa As Pa As Pa As Pa As Pa As Pa As Pa As Pa As Pa As Pa As Pa As Pa As Pa As Pa As Pa As Pa As Pa As", "substrate_atoms": 96, "positions_from_the_learned_potential_A": [[-4.69, 8.51, 7.36], [-2.0, 6.82, 7.68], [-4.42, 13.08, 8.15], [-2.97, 10.98, 8.28], [-0.57, 10.37, 8.72], [-2.91, 8.64, 9.24], [-6.84, 5.83, 9.99], [-0.49, 7.99, 9.99], [-4.43, 12.04, 10.6], [-1.95, 10.33, 10.99], [-4.4, 9.69, 11.66], [-2.91, 7.54, 11.67], [-0.47, 6.9, 12.33], [-2.9, 12.05, 12.72], [-1.97, 9.26, 13.38], [-5.33, 4.52, 13.38], [-4.41, 8.61, 14.02], [-1.98, 6.89, 14.45], [-4.4, 13.11, 15.1], [-2.9, 10.97, 15.09], [-0.46, 10.32, 15.75], [-2.9, 8.6, 16.15], [-6.83, 5.85, 16.8], [-0.47, 7.96, 16.86], [-4.39, 12.08, 17.44], [-1.98, 10.34, 17.83], [-4.39, 9.64, 18.42], [-2.95, 7.53, 18.64], [-0.49, 6.95, 19.25], [-2.9, 12.03, 19.6], [-1.91, 9.33, 20.17], [-5.32, 4.58, 20.07], [0.18, 1.62, 7.36], [-6.87, 6.82, 7.68], [0.45, 6.19, 8.15], [1.9, 4.1, 8.28], [-5.44, 10.37, 8.72], [-7.78, 8.64, 9.24], [2.9, 5.83, 9.99], [-5.36, 7.99, 9.99], [0.44, 5.16, 10.6], [-6.82, 10.33, 10.99], [0.47, 2.8, 11.66], [-7.78, 7.54, 11.67], [-5.33, 6.9, 12.33], [1.97, 5.16, 12.72], [-6.84, 9.26, 13.38], [-5.33, 11.4, 13.38], [0.46, 1.72, 14.02], [-6.85, 6.89, 14.45], [0.46, 6.22, 15.1], [1.96, 4.09, 15.08], [-5.35, 10.34, 15.72], [-7.8, 8.6, 16.16], [2.89, 5.85, 16.81], [-5.36, 7.96, 16.8], [0.48, 5.19, 17.45], [-6.88, 10.33, 17.81], [0.5, 2.74, 18.53], [-7.8, 7.51, 18.66], [-5.38, 6.93, 19.32], [1.96, 5.16, 19.66], [-6.77, 9.28, 20.2], [-5.32, 11.34, 19.96], [0.18, 8.51, 7.36], [2.87, 6.82, 7.68], [-4.42, 6.19, 8.15], [-2.97, 4.1, 8.28], [-0.57, 3.48, 8.72], [1.96, 8.64, 9.24], [-1.97, 5.83, 9.99], [-0.49, 1.11, 9.99], [-4.43, 5.16, 10.6], [-1.95, 3.44, 10.99], [0.47, 9.69, 11.66], [1.96, 7.54, 11.67], [4.4, 6.9, 12.33], [-2.9, 5.16, 12.72], [-1.97, 2.38, 13.38], [-0.46, 4.52, 13.38], [0.46, 8.61, 14.02], [2.89, 6.89, 14.45], [-4.4, 6.22, 15.09], [-2.9, 4.09, 15.08], [-0.46, 3.44, 15.74], [1.94, 8.58, 16.16], [-1.96, 5.82, 16.79], [-0.47, 1.07, 16.84], [-4.41, 5.17, 17.44], [-2.0, 3.42, 17.81], [0.49, 9.65, 18.6], [1.96, 7.52, 18.65], [4.36, 6.87, 19.31], [-2.9, 5.2, 19.56], [-1.88, 2.4, 20.16], [-0.49, 4.53, 19.92], [-5.1, 4.67, 30.67], [-3.08, 10.98, 31.04], [-3.05, 11.02, 28.04], [-5.08, 4.71, 27.94], [-5.09, 4.74, 25.21], [-3.06, 11.02, 25.18], [-3.01, 11.03, 22.32], [-5.01, 4.59, 22.49], [-1.86, 2.38, 30.67], [0.16, 8.68, 31.04], [0.2, 8.72, 28.04], [-1.84, 2.41, 27.94], [-1.81, 2.42, 25.21], [0.21, 8.74, 25.0], [0.24, 8.61, 21.88], [-1.9, 2.43, 22.54], [-8.35, 6.97, 30.67], [3.41, 6.39, 31.04], [3.44, 6.43, 28.04], [-8.33, 7.0, 27.94], [-8.31, 7.01, 25.1], [3.44, 6.44, 25.09], [3.46, 6.52, 22.15], [-8.35, 6.97, 22.23], [-2.67, 8.11, 30.67], [-5.52, 7.53, 31.04], [-5.48, 7.58, 28.04], [-2.65, 8.15, 27.94], [-2.62, 8.16, 25.09], [-5.48, 7.6, 25.08], [-5.51, 7.47, 22.13], [-2.7, 8.13, 22.25], [0.58, 5.82, 30.67], [-2.27, 5.24, 31.04], [-2.24, 5.28, 28.04], [0.6, 5.86, 27.94], [0.61, 5.87, 25.03], [-2.24, 5.29, 25.16], [-2.24, 5.3, 22.29], [0.63, 5.79, 22.06], [-5.91, 10.41, 30.67], [0.98, 2.94, 31.04], [1.01, 2.99, 28.04], [-5.9, 10.45, 27.94], [-5.91, 10.46, 25.1], [1.01, 3.0, 25.1], [0.97, 2.9, 22.17], [-5.84, 10.45, 22.31]], "relaxed_positions_A": [[-4.69, 8.51, 7.36], [-2.0, 6.82, 7.68], [-4.42, 13.08, 8.15], [-2.97, 10.98, 8.28], [-0.57, 10.37, 8.72], [-2.91, 8.64, 9.24], [-6.84, 5.83, 9.99], [-0.49, 7.99, 9.99], [-4.43, 12.04, 10.6], [-1.95, 10.33, 10.99], [-4.4, 9.69, 11.66], [-2.91, 7.54, 11.67], [-0.47, 6.9, 12.33], [-2.9, 12.05, 12.72], [-1.97, 9.26, 13.38], [-5.33, 4.52, 13.38], [-4.41, 8.61, 14.02], [-1.98, 6.89, 14.45], [-4.41, 13.12, 15.08], [-2.89, 10.98, 15.09], [-0.44, 10.31, 15.74], [-2.89, 8.6, 16.16], [-6.84, 5.84, 16.79], [-0.46, 7.96, 16.86], [-4.39, 12.08, 17.43], [-1.98, 10.35, 17.82], [-4.39, 9.66, 18.4], [-2.95, 7.53, 18.6], [-0.51, 6.97, 19.26], [-2.89, 12.02, 19.59], [-1.95, 9.33, 20.16], [-5.32, 4.57, 20.09], [0.18, 1.62, 7.36], [-6.87, 6.82, 7.68], [0.45, 6.19, 8.15], [1.9, 4.1, 8.28], [-5.44, 10.37, 8.72], [-7.78, 8.64, 9.24], [2.9, 5.83, 9.99], [-5.36, 7.99, 9.99], [0.44, 5.16, 10.6], [-6.82, 10.33, 10.99], [0.47, 2.8, 11.66], [-7.78, 7.54, 11.67], [-5.33, 6.9, 12.33], [1.97, 5.16, 12.72], [-6.84, 9.26, 13.38], [-5.33, 11.4, 13.38], [0.46, 1.72, 14.02], [-6.85, 6.89, 14.45], [0.46, 6.23, 15.09], [1.97, 4.09, 15.1], [-5.34, 10.33, 15.72], [-7.8, 8.6, 16.18], [2.88, 5.85, 16.81], [-5.35, 7.96, 16.8], [0.47, 5.2, 17.47], [-6.88, 10.35, 17.84], [0.49, 2.77, 18.54], [-7.79, 7.52, 18.66], [-5.37, 6.88, 19.23], [1.97, 5.16, 19.69], [-6.74, 9.27, 20.2], [-5.3, 11.35, 19.98], [0.18, 8.51, 7.36], [2.87, 6.82, 7.68], [-4.42, 6.19, 8.15], [-2.97, 4.1, 8.28], [-0.57, 3.48, 8.72], [1.96, 8.64, 9.24], [-1.97, 5.83, 9.99], [-0.49, 1.11, 9.99], [-4.43, 5.16, 10.6], [-1.95, 3.44, 10.99], [0.47, 9.69, 11.66], [1.96, 7.54, 11.67], [4.4, 6.9, 12.33], [-2.9, 5.16, 12.72], [-1.97, 2.38, 13.38], [-0.46, 4.52, 13.38], [0.46, 8.61, 14.02], [2.89, 6.89, 14.45], [-4.41, 6.23, 15.07], [-2.89, 4.08, 15.09], [-0.45, 3.44, 15.74], [1.95, 8.58, 16.19], [-1.97, 5.82, 16.79], [-0.47, 1.08, 16.84], [-4.41, 5.17, 17.43], [-2.0, 3.42, 17.84], [0.49, 9.66, 18.61], [1.96, 7.52, 18.66], [4.39, 6.86, 19.24], [-2.9, 5.2, 19.56], [-1.89, 2.37, 20.17], [-0.49, 4.55, 19.96], [-5.08, 4.63, 30.76], [-3.07, 10.94, 31.12], [-3.03, 10.98, 28.12], [-5.07, 4.67, 28.02], [-5.06, 4.67, 25.27], [-3.03, 11.0, 25.21], [-3.01, 11.04, 22.32], [-5.02, 4.61, 22.53], [-1.84, 2.34, 30.76], [0.18, 8.64, 31.12], [0.21, 8.69, 28.12], [-1.82, 2.38, 28.02], [-1.82, 2.39, 25.27], [0.23, 8.68, 25.06], [0.29, 8.64, 21.78], [-1.84, 2.41, 22.57], [-8.33, 6.93, 30.76], [3.43, 6.35, 31.12], [3.46, 6.39, 28.12], [-8.31, 6.97, 28.02], [-8.29, 6.99, 25.23], [3.46, 6.4, 25.12], [3.5, 6.49, 22.13], [-8.3, 6.99, 22.4], [-2.65, 8.08, 30.76], [-5.5, 7.5, 31.12], [-5.47, 7.54, 28.12], [-2.63, 8.11, 28.02], [-2.61, 8.14, 25.19], [-5.44, 7.55, 25.12], [-5.47, 7.49, 22.05], [-2.63, 8.13, 22.29], [0.6, 5.78, 30.76], [-2.25, 5.2, 31.12], [-2.22, 5.24, 28.12], [0.61, 5.82, 28.02], [0.63, 5.82, 25.16], [-2.21, 5.27, 25.2], [-2.24, 5.29, 22.3], [0.64, 5.79, 22.14], [-5.9, 10.37, 30.76], [0.99, 2.9, 31.12], [1.03, 2.95, 28.12], [-5.88, 10.41, 28.02], [-5.88, 10.41, 25.2], [1.03, 2.97, 25.12], [0.99, 2.9, 22.1], [-5.82, 10.44, 22.36]], "largest_force_eV_per_A": 0.046}, "run_times": ["structure search with the learned potential PET-MAD and D3 (144 atoms): 185 s on 16 vCPUs (Intel Xeon).", "r²SCAN+rVV10 relaxation of a slab in our DFT code, 4 runs (48 to 144 atoms): 225 to 4,267 s each on 16 vCPUs (AMD EPYC, Intel Xeon).", "r²SCAN+rVV10 single point of a slab in our DFT code, 4 runs (48 to 144 atoms): 398 to 7,722 s each on 16 vCPUs (AMD EPYC, Intel Xeon).", "r²SCAN+rVV10 relaxation of a slab in our DFT code, 3 runs (96 atoms): 77 to 126 s each on 16 vCPUs (AMD EPYC).", "r²SCAN+rVV10 single point of a slab in our DFT code, 3 runs (96 atoms): 99 to 175 s each on 16 vCPUs (AMD EPYC, Intel Xeon)."]}